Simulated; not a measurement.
{"formula": "K4Nb6O17", "space_group": "Pnma", "property": "relaxed structure and ground state", "method": {"name": "optB86b-vdW", "program": "VASP 6.6.1", "in_general": "The crystal is relaxed with density functional theory in VASP, a plane-wave PAW code, using optB86b-vdW, a nonlocal van der Waals functional, with spin. DFT starts from a learned potential's guess (PET-MAD or PET-OMat) where that lies near the starting structure, and from the starting structure too where the guess goes far. A few collinear magnetic orders are tried wherever a moment survives, and the relaxation keeps the starting symmetry unless such an order lowers it. All this is at 0 K, for perfectly ordered crystals, without zero-point energy, spin–orbit coupling or a Hubbard U. VASP gives the energies, forces and stresses, and our own optimiser moves the atoms and the cell, with the stress corrected for the finite cutoff."}, "caution": "Some of these results are doubtful; see the notes after them.", "structure": {"cell": {"a": 32.943, "b": 7.848, "c": 6.489}, "sites": [["K", "4c", 0.02, 0.25, 0.2156], ["K", "4c", 0.0846, 0.25, 0.6646], ["K", "4c", 0.2172, 0.25, 0.3532], ["K", "4c", 0.2809, 0.25, 0.8498], ["Nb", "4c", 0.4049, 0.25, 0.3604], ["Nb", "4c", 0.452, 0.25, 0.8165], ["Nb", "8d", 0.1257, 0.0067, 0.2367], ["Nb", "8d", 0.1752, 0.0024, 0.7943], ["O", "4c", 0.0047, 0.25, 0.6257], ["O", "4c", 0.12, 0.25, 0.2137], ["O", "4c", 0.1699, 0.25, 0.7773], ["O", "4c", 0.342, 0.25, 0.2856], ["O", "4c", 0.3806, 0.25, 0.6971], ["O", "4c", 0.4293, 0.25, 0.1068], ["O", "4c", 0.4551, 0.25, 0.5121], ["O", "8d", 0.0674, 0.5113, 0.3083], ["O", "8d", 0.1085, 0.5113, 0.9123], ["O", "8d", 0.1486, 0.0031, 0.4988], ["O", "8d", 0.1798, 0.503, 0.0937], ["O", "8d", 0.2263, 0.5237, 0.7079]], "relaxed_in": "optB86b-vdW", "starting_structure": "a measured one from the Crystallography Open Database", "before_relaxation": {"space_group": "Pna2_1", "cell": {"a": 33.21, "b": 6.46, "c": 7.83}, "sites": [["K", "4a", 0.0214, 0.2052, 0], ["K", "4a", 0.0819, 0.6661, 0.0043], ["K", "4a", 0.2177, 0.3547, 0.0033], ["K", "4a", 0.2209, 0.3489, 0.5058], ["Nb", "4a", 0.0499, 0.3198, 0.4928], ["Nb", "4a", 0.0954, 0.8631, 0.4925], ["Nb", "4a", 0.1252, 0.2442, 0.7553], ["Nb", "4a", 0.1272, 0.2325, 0.2395], ["Nb", "4a", 0.1741, 0.7941, 0.2464], ["Nb", "4a", 0.1741, 0.7983, 0.7542], ["O", "4a", 0.004, 0.6252, 0.9784], ["O", "4a", 0.0426, 0.017, 0.5188], ["O", "4a", 0.0683, 0.29, 0.24], ["O", "4a", 0.068, 0.3289, 0.7314], ["O", "4a", 0.0737, 0.6126, 0.4762], ["O", "4a", 0.1026, 0.9271, 0.2657], ["O", "4a", 0.1099, 0.9082, 0.7353], ["O", "4a", 0.1169, 0.2186, 0.9975], ["O", "4a", 0.1209, 0.1888, 0.4943], ["O", "4a", 0.1445, 0.5024, 0.7411], ["O", "4a", 0.1536, 0.4838, 0.2353], ["O", "4a", 0.1561, 0.777, 0.5152], ["O", "4a", 0.1676, 0.7673, 0.0042], ["O", "4a", 0.1783, 0.0952, 0.7489], ["O", "4a", 0.1902, 0.0843, 0.2451], ["O", "4a", 0.2219, 0.7217, 0.7111], ["O", "4a", 0.2279, 0.7214, 0.268]]}}, "values": {"volume_Å3_per_atom": 15.53, "density_g_per_cm3": 3.9, "formation_energy_eV_per_atom": -2.741, "band_gap_eV": 2.87, "least_direct_gap_eV": 2.87, "magnetic_order": "none"}, "measured": ["The calculation began from the structure of COD 1001842 (Gasperin and Bihan, Journal of Solid State Chemistry, 1982, doi:10.1016/0022-4596(82)90251-1)."], "notes_on_the_results": {"notes": ["Relaxed K₄Nb₆O₁₇: space group Pnma, 108 atoms in the primitive cell, 15.53 Å³ per atom, 3.90 g/cm³", "The crystal began in space group Pna2_1 with 108 atoms in the primitive cell, and ended within 0.03 Å of this higher symmetry.", "Neighbours: K1 has 6 O (4 at 2.60 to 2.71 and 2 at 3.20 to 3.29 Å) [1 more O at 3.86 Å]. K2 has 9 O at 2.65 to 3.15 Å [1 more O at 3.75 Å]. K3 has 9 O at 2.74 to 3.16 Å [1 more O at 3.33 Å]. K4 has 10 O at 2.86 to 3.47 Å [1 more O at 3.69 Å]. Nb1 and Nb3 have 6 O at 1.83 to 2.33 Å [NbO₆ octahedron, uneven bonds, angles 76 to 105°]. Nb2 has 6 O (5 at 1.78 to 2.03 and 1 at 2.48 Å) [NbO₆ octahedron, uneven bonds, angles 72 to 109°]. Nb4 has 6 O at 1.79 to 2.33 Å [NbO₆ octahedron, uneven bonds, angles 73 to 104°]. O1 has 1 Nb at 1.78 Å and 2 K at 2.65 and 2.71 Å. O2 and O6 have 2 Nb at 1.83 to 2.03 Å (166 to 176° apart) and 1 K at 3.15 to 3.20 Å. O3 has 2 Nb at 1.95 Å (168° apart) and 2 K at 2.90 and 3.16 Å. O4 has 3 Nb (2 at 2.06 and 1 at 2.13 Å). O5 has 4 Nb (2 at 2.04, 1 at 2.33 and 1 at 2.48 Å, the nearest two 161° apart) and 1 K at 3.43 Å. O7 has 2 Nb at 1.92 and 1.98 Å (118° apart) and 1 K at 2.60 Å. O8 has 2 Nb at 1.98 Å (113° apart) and 2 K at 2.65 and 3.14 Å. O9 has 3 Nb (1 at 1.95, 1 at 2.18 and 1 at 2.33 Å) and 1 K at 2.72 Å. O10 has 2 Nb at 1.86 and 2.11 Å (179° apart) and 3 K (1 at 3.06, 1 at 3.12 and 1 at 3.21 Å). O11 has 2 Nb at 1.95 and 2.01 Å (113° apart) and 2 K at 2.86 and 2.88 Å. O12 has 1 Nb at 1.79 Å and 4 K at 2.74 to 3.16 Å. The shortest Nb–Nb distance is 3.30 Å, K–K 3.61 Å and K–Nb 3.63 Å.", "This relaxation began from a learned potential's guess, far from the starting structure, from which the calculation couldn't be completed.", "Formation energy: −2.741 eV per atom, from bcc K (space group Im-3m), bcc Nb (space group Im-3m) and O₂ molecules.", "Magnetism: no moments survive from a start with parallel spins.", "Band gap (optB86b-vdW): 2.87 eV, direct, at Γ. The valence bands are as high at a point near k = (0, 0, 0.2), to within 0.01 eV. Here k is in the reciprocal axes of the conventional cell."]}, "run_times": {"this_calculation": ["The learned potential PET-MAD, first guess at the structure, which DFT may not use (108 atoms): 39 s on 4 vCPUs (AMD EPYC).", "VASP, optB86b-vdW single point, 2 runs (108 atoms, 9 k-points, spin-polarised, light settings): 79 min to 2.5 h each on 32 vCPUs.", "The learned potential PET-OMat, finite-difference Hessian to precondition DFT's relaxation, 3 runs (108 atoms): 53 to 56 s each on 4 vCPUs (AMD EPYC), summing to 2.7 min.", "VASP, optB86b-vdW relaxation, 2 runs (108 atoms): 7.3 h (9 k-points, 11 steps) and 8.6 h (18 k-points, 3 steps) on 32 vCPUs.", "VASP, optB86b-vdW relaxation, unfinished (108 atoms, 6 k-points): 10 h on 32 vCPUs (Intel Xeon).", "VASP, optB86b-vdW single point with band energies (108 atoms, 12 k-points, bands at 52 k-points): 4.9 h on 32 vCPUs (AMD EPYC).", "Together these used 1110 vCPU-hours."]}}